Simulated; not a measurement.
{"formula": "Ag2HgCl2F2", "space_group": "C2/m", "property": "orbital make-up of the electronic states", "method": {"name": "r²SCAN, with Löwdin's projections of the states", "program": "our DFT code", "known_error": "In our tests on 61 crystals, our DFT code and VASP agreed within 0.05 eV on a centre and 1 point on a share nine times in ten, but another choice of orbitals often changes a share by 10 to 60% of itself, and typically moves a centre by 0.1 eV, or by 0.3 for an early metal's d and 0.7 for a metal's p."}, "notes": ["Our DFT code projects the states on free atoms' orbitals, made orthogonal by Löwdin's method, and our own script averages over energy, so counts and shares are approximate.", "A shell's centre is the mean energy of the middle 80% of its filled states, over all its element's atoms, and its marks are the means around their 10% and 90% points. Its count includes its share of the bonds, so a formally empty shell has one too.", "What a shell has below the lowest energy that is counted, as in the 2s bands of N, O and F, is left out, so its count can be short.", "Energies are from the valence-band top, and states are counted down to −12 eV, or −17 for Hg 5d. A shell may have gaps between its marks, so its centre is a mean and needn't be a level. Weight in a distant band can pull a mark far out, and the centre too.", "The shares of the highest filled and the lowest empty state are means over any states that are degenerate with them. Those within 0.3 eV can differ, since a flatter band nearby can outweigh that state.", "These states are calculated without spin–orbit coupling, which would split Hg 5d.", "The remaining notes are on the crystal's structure and ground state.", "r²SCAN puts Cu's and Ag's filled d levels too high, so such a compound's gap is typically 1 to 2 eV too narrow, and can close."], "caution": "Some of these results are doubtful; see the notes after them.", "structure": {"cell": {"a": 12.819, "b": 3.854, "c": 6.232, "beta": 114.61}, "sites": [["Ag", "4i", 0.2215, 0, 0.725], ["Hg", "2a", 0, 0, 0], ["Cl", "4i", 0.4024, 0, 0.1765], ["F", "4i", 0.1655, 0, 0.3119]], "relaxed_in": "r²SCAN", "starting_structure": "a calculated one from the Alexandria database"}, "values": {"filled_shells": {"Ag 4d": {"electrons_per_atom": 9.9, "centre_eV": -1.3, "lower_mark_eV": -3.2, "upper_mark_eV": -0.3}, "Hg 5d": {"electrons_per_atom": 9.9, "centre_eV": -5.73, "lower_mark_eV": -6.5, "upper_mark_eV": -3.1}, "Cl 3p": {"electrons_per_atom": 5.6, "centre_eV": -2.93, "lower_mark_eV": -5.1, "upper_mark_eV": -0.6}, "F 2p": {"electrons_per_atom": 5.7, "centre_eV": -3.72, "lower_mark_eV": -5.6, "upper_mark_eV": -1.4}}, "shares_within_0.3_eV_of_the_valence_band_top_percent": {"Ag 4d": 61, "Cl 3p": 23, "F 2p": 12, "Hg 5d": 2, "the rest": 1}, "shares_within_0.3_eV_of_the_conduction_band_bottom_percent": {"Cl 3p": 10, "F 2p": 4, "Ag 4d": 2, "Hg 5d": 1, "the rest": 84}, "shares_of_the_highest_filled_state_percent": {"Ag 4d": 55, "Cl 3p": 32, "F 2p": 10, "Hg 5d": 3}, "shares_of_the_lowest_empty_state_percent": {"Cl 3p": 7, "F 2p": 3, "Ag 4d": 2, "Hg 5d": 1, "the rest": 88}}, "ground_state": {"method": "r²SCAN", "program": "our DFT code", "energy_above_hull_meV_per_atom": 50, "magnetic_order": "none"}, "notes_on_the_results": {"notes": ["The rest of the states lies in shells that aren't named, such as most elements' outer s, or in no orbital, as between the atoms. At the conduction-band bottom it is so large that the named shells are a poor description. Most metals' empty p shells aren't projected on, so their neighbours' counts and shares take in part of that weight."]}, "run_times": {"this_property": ["Our DFT code, r²SCAN single point with density of states (7 atoms, 245 k-points, 2,250-point k-mesh for the density of states): 20 s on 16 vCPUs (Intel Xeon)."]}}